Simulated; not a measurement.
{"title": "The residual resistivity of LaSi2 (ThSi2 type) with a long-range order of 0.74", "composition, at.%": {"La": 33.3, "Si": 66.7}, "the perfect crystal": "LaSi2 (ThSi2 type), I4_1/amd (141)", "series": ["The residual resistivity of LaSi2 (ThSi2 type) as it loses its order", "The residual resistivity of silicides with a long-range order of about 0.75"], "method": "The Kubo–Greenwood formula, summed by our own script on the levels and velocities of plane-wave PAW DFT in VASP 6.6.1, in r²SCAN, PBEsol and LDA, all on structures that PBEsol relaxed at 400 eV on 2×2×2 k-points. Each method has one self-consistent run on each cell, on 8 other inequivalent k-points, at 400 eV, with a Gaussian smearing of 0.1 eV and the PBE PAW datasets Si and La. The runs have no spin, and no moments were tried. A periodic cell conducts perfectly by itself, so each one's conductivity, as a mean over directions, was summed with an added scattering rate η of 0.1 to 0.5 eV (a Lorentzian's half width), and fitted to 1/(ρ + aη) + cη. The result is the cells' mean ρ, and the extrapolation is our own. The atoms are at rest, so it leaves out phonons, as well as grain boundaries, surfaces, spin–orbit coupling and localisation beyond the cell.", "structures found by": "Three supercells of different shapes each had 64 La and 128 Si sites. In each, 11 random atoms of each element swapped places. The long-range order is 1 less the shares of each element's sites that hold the other, so that 0 is random. Each cell was shaken and relaxed on the learned potential PET-MAD, and PBEsol then relaxed its atoms and its cell. The disorder is frozen in, and wasn't annealed. We didn't calculate whether the crystal would hold so much, or would hold it in this form, so a real film may instead have other defects, clusters or a second phase.", "our tests": "We compared about 680 of our results with about 3 defects for each 100 sites, in PBEsol, with the dilute limit by another method and program, which they needn't match exactly. In hosts with ample carriers, about 530 defects with no spin gave a median of 0.99 times that limit, with four fifths between 0.78 and 1.22 times, and all between 0.3 and 2.5. Another 70 weak scatterers, whose limit is under 5 µΩ·cm, gave 0.8 to 2.3 times, and 34 that were run with spin 0.2 to 1.9. In semimetals and other hosts with few carriers, 46 gave 0.1 to 3.3 times. That leaves out the cases that we call unresolved and ten whose guests lay in another place, and no larger amount was compared. The functionals share these errors, so their spread is no bound on them.", "lab check": "This method narrowly passed its lab check on crystals. r²SCAN (or PBEsol, for three with moments) was off by a factor of 1.32 on average, where our limit for passing is 1.35, against the measured residual resistivities of 21 crystals with 2 to 26% of vacancies or solutes. It gave 0.6 to 1.3 times the measured value, but 3.5 times for one nitride whose perfect crystal is unstable. It put in the right order all ten pairs that differ only in amount, and whose measured values differ by over 20%. None had interstitials or exchanged atoms, and none was of NiAl, TiN, Ru, Mo, Rh or Ir.", "doubts": ["Some of these results are doubtful; see the notes after them."], "what failed in a cell": ["In r²SCAN: It passed its time limit."], "results": {"r²SCAN": {"the residual resistivity, in µΩ·cm": 134, "the same from each cell alone, µΩ·cm": [129, 139], "the same from η of 0.2 to 0.6 eV, µΩ·cm": 135, "the same for the perfect crystal, which should give zero, µΩ·cm": 3.1, "states at the Fermi level, per eV and atom": 0.47, "the perfect crystal's states there": 0.51, "energy over the perfect crystal, eV per atom": 0.192}, "PBEsol": {"the residual resistivity, in µΩ·cm": 125, "the same from each cell alone, µΩ·cm": [120, 129], "the same from η of 0.2 to 0.6 eV, µΩ·cm": 125, "the same for the perfect crystal, which should give zero, µΩ·cm": 3.4, "states at the Fermi level, per eV and atom": 0.51, "the perfect crystal's states there": 0.55, "energy over the perfect crystal, eV per atom": 0.181}, "LDA": {"the residual resistivity, in µΩ·cm": 125, "the same from each cell alone, µΩ·cm": [120, 130], "the same from η of 0.2 to 0.6 eV, µΩ·cm": 125, "the same for the perfect crystal, which should give zero, µΩ·cm": 3.5, "states at the Fermi level, per eV and atom": 0.52, "the perfect crystal's states there": 0.56, "energy over the perfect crystal, eV per atom": 0.182}}, "the methods' range, as % of their mean": 7, "each element's rough share of the states at the Fermi level within the atoms' spheres, in r²SCAN, %": {"La": 60, "Si": 40}, "the relaxed cells, in PBEsol": {"density, g/cm³": 5.0, "the perfect crystal's density, g/cm³": 5.14, "swelling over the perfect crystal with as many sites, % by volume (unsure by 0.5 points or more)": 2.7, "the largest principal strain of any cell against the perfect crystal, at equal volumes, % (unsure by up to 2 points)": 5.3, "rms move of the atoms from their sites, Å": 0.92, "shortest and typical distance from an atom of the first element to the nearest of the second, Å": {"La–La": [2.99, 3.86], "La–Si": [2.71, 3.04], "Si–Si": [2.27, 2.38]}}, "the first cell": {"vectors, Å": [[10.684, -6.524, 6.986], [-8.591, 0.025, 14.074], [-6.291, -15.002, -6.965]], "atoms, Å": [["Si", -0.1, -15.33, 2.51], ["Si", -4.28, -15.14, 4.88], ["Si", -4.28, -17.24, 1.3], ["Si", -4.18, -15.19, 2.52], ["Si", -4.21, -17.24, 12.92], ["Si", -2.08, -17.26, 11.8], ["Si", -2.1, -19.4, 8.19], ["Si", -2.04, -17.31, 9.42], ["Si", 0.04, -15.13, 4.84], ["Si", -0.17, -17.51, 1.37], ["Si", 1.83, -15.18, 1.1], ["Si", -10.56, -10.64, 5.75], ["Si", -8.38, -13.64, 9.51], ["Si", -1.28, -13.61, -2.46], ["Si", -10.54, -14.95, 8.45], ["Si", -11.2, -12.35, 10.12], ["Si", -2.12, -15.18, 5.93], ["Si", -9.62, -12.54, 7.85], ["Si", -8.44, -12.17, 5.88], ["Si", -8.52, -12.72, 1.42], ["Si", -0.32, -12.2, -0.83], ["Si", 0.82, -16.69, -0.56], ["Si", -6.51, -15.03, 8.53], ["Si", -6.18, -12.76, 9.58], ["Si", 2.18, -15.02, 5.88], ["Si", -4.21, -13.11, 1.46], ["Si", -2.14, -10.39, 1.59], ["Si", -4.22, -12.79, 12.93], ["Si", 4.25, -15.02, 4.67], ["Si", 4.18, -17.36, 1.16], ["Si", 4.0, -15.06, 2.12], ["Si", -6.42, -10.72, 5.82], ["Si", -2.11, -12.87, 11.81], ["Si", -2.14, -15.12, 8.28], ["Si", -2.19, -12.91, 9.39], ["Si", -4.29, -8.6, -1.0], ["Si", -0.03, -10.84, 4.75], ["Si", 0.3, -13.19, 1.21], ["Si", 0.13, -10.55, 2.35], ["Si", 0.03, -12.93, 13.0], ["Si", 2.11, -15.02, 8.25], ["Si", 2.13, -12.94, 9.48], ["Si", 0.57, -8.04, -0.59], ["Si", -0.88, -9.93, -0.38], ["Si", -2.17, -8.68, -2.1], ["Si", -10.93, -10.61, 8.31], ["Si", -10.84, -8.52, 9.55], ["Si", -2.29, -10.82, 5.77], ["Si", -6.44, -8.83, 11.66], ["Si", -6.37, -10.76, 8.23], ["Si", -6.39, -8.64, 9.33], ["Si", 2.16, -10.91, 5.88], ["Si", -4.49, -6.35, 4.85], ["Si", -4.06, -8.73, 1.4], ["Si", -4.13, -6.42, 2.45], ["Si", -4.27, -8.63, 12.93], ["Si", 5.34, -13.02, 3.86], ["Si", 4.47, -10.91, 4.82], ["Si", -4.16, -12.84, 15.37], ["Si", 4.42, -10.78, 2.41], ["Si", -2.14, -8.68, 11.78], ["Si", -2.16, -10.83, 8.18], ["Si", -2.16, -8.71, 9.38], ["Si", 6.6, -10.9, 5.98], ["Si", -0.15, -6.29, 5.24], ["Si", 0.39, -7.92, 1.78], ["Si", 1.92, -6.05, 2.81], ["Si", -0.01, -8.7, 12.96], ["Si", 0.1, -10.83, 18.86], ["Si", 0.02, -12.93, 15.43], ["Si", -1.26, -11.87, 17.16], ["Si", -2.39, -6.26, 6.07], ["Si", 2.11, -8.8, 11.82], ["Si", 2.18, -10.9, 8.22], ["Si", 2.13, -8.82, 9.44], ["Si", -8.52, -4.3, 13.32], ["Si", -0.48, -5.98, 2.82], ["Si", -4.33, -2.06, 4.88], ["Si", 6.56, -10.8, 8.32], ["Si", 6.42, -8.63, 9.47], ["Si", -4.24, -4.36, 12.82], ["Si", -5.99, -6.73, 13.05], ["Si", -6.52, -4.43, 11.87], ["Si", -6.52, -6.49, 8.25], ["Si", -6.54, -4.37, 9.5], ["Si", 2.35, -6.7, 5.74], ["Si", 4.52, -6.73, 4.74], ["Si", -4.18, -8.67, 15.32], ["Si", 4.34, -6.61, 2.39], ["Si", 4.21, -8.64, 12.97], ["Si", 0.21, -6.06, 7.74], ["Si", -2.14, -4.39, 11.71], ["Si", -2.15, -6.42, 8.41], ["Si", -2.28, -4.15, 9.38], ["Si", 6.52, -6.57, 5.92], ["Si", 1.91, -4.46, 4.91], ["Si", -0.16, -1.63, 4.71], ["Si", -6.48, -5.1, 14.68], ["Si", 0.0, -4.39, 12.84], ["Si", 0.0, -6.54, 18.78], ["Si", -0.01, -8.7, 15.34], ["Si", 0.0, -6.57, 16.4], ["Si", 2.06, -4.41, 11.6], ["Si", 2.37, -6.82, 8.22], ["Si", 1.79, -4.49, 9.17], ["Si", 2.09, -6.45, 19.99], ["Si", -12.77, -14.95, 4.79], ["Si", -6.53, -2.14, 8.36], ["Si", 4.16, -6.48, 16.38], ["Si", -4.41, -16.95, -1.1], ["Si", 0.02, -19.39, 4.87], ["Si", 6.32, -6.58, 8.28], ["Si", 0.04, -19.51, 2.51], ["Si", -10.63, -15.03, 6.04], ["Si", -2.56, -17.75, -2.43], ["Si", -4.23, -4.42, 15.17], ["Si", -4.73, -2.32, 16.26], ["Si", -8.54, -15.08, 4.92], ["Si", -2.39, -1.97, 8.32], ["Si", -8.59, -14.95, 2.55], ["Si", -6.24, -12.74, -2.17], ["Si", -6.27, -15.21, -5.63], ["Si", 4.29, -19.48, 2.41], ["Si", -6.42, -15.18, 6.11], ["Si", -6.26, -17.38, 11.78], ["Si", -0.04, -4.47, 15.2], ["Si", -6.28, -17.36, 9.37], ["Si", 2.22, -19.41, 5.98], ["La", -4.23, -17.32, 7.1], ["La", -12.7, -12.87, 7.25], ["La", -10.75, -13.0, 3.69], ["La", -3.29, -11.7, -0.89], ["La", 0.08, -17.22, 7.14], ["La", 2.12, -17.25, 3.6], ["La", -2.0, -15.32, 0.07], ["La", -6.42, -13.27, 3.75], ["La", -8.42, -10.44, 3.53], ["La", -4.13, -15.14, 10.55], ["La", -6.84, -14.03, 12.39], ["La", -4.3, -12.96, 7.09], ["La", -1.9, -13.13, 3.52], ["La", -4.4, -10.86, 3.49], ["La", -6.52, -10.58, 0.11], ["La", -4.6, -10.38, -3.66], ["La", -2.22, -15.03, 14.1], ["La", -0.17, -14.89, 10.6], ["La", -0.03, -12.96, 7.07], ["La", 2.17, -12.89, 3.55], ["La", -8.69, -8.8, 7.28], ["La", -6.29, -8.26, 3.43], ["La", 1.96, -10.7, 14.36], ["La", -8.61, -10.7, 10.53], ["La", 2.29, -10.67, 0.11], ["La", -4.21, -10.73, 10.61], ["La", -4.29, -8.61, 7.1], ["La", -1.97, -8.33, 3.83], ["La", 4.4, -12.93, 7.09], ["La", -7.65, -6.43, 5.37], ["La", -2.08, -10.79, 14.19], ["La", -0.01, -10.84, 10.6], ["La", 0.03, -8.88, 7.11], ["La", 2.4, -8.89, 3.67], ["La", -2.03, -6.47, 0.19], ["La", -8.55, -6.57, 10.82], ["La", 4.37, -10.67, 10.45], ["La", -0.04, -6.64, 10.65], ["La", -4.49, -4.25, 7.21], ["La", -4.31, -6.52, 10.59], ["La", 4.38, -8.81, 7.07], ["La", 6.56, -8.78, 3.6], ["La", -2.13, -6.52, 14.06], ["La", -0.47, -3.59, 6.85], ["La", 0.74, -3.26, 2.47], ["La", 8.55, -8.63, 7.05], ["La", 2.11, -8.66, 17.69], ["La", -2.42, -4.15, 3.87], ["La", 2.05, -6.55, 14.03], ["La", 4.17, -6.56, 10.6], ["La", -6.4, -2.04, 13.87], ["La", -4.41, -2.17, 10.65], ["La", 0.02, -21.49, 7.16], ["La", 2.16, -21.46, 3.61], ["La", 4.14, -4.54, 7.05], ["La", -2.16, -4.59, 17.53], ["La", -2.14, -17.33, 3.64], ["La", -8.5, -17.32, 7.12], ["La", -6.42, -17.2, 3.64], ["La", -8.74, -16.17, 10.68], ["La", -6.38, -14.88, 0.22], ["La", -4.12, -14.89, -3.39], ["La", 2.21, -19.48, 0.1], ["La", -4.19, -19.42, 10.6]]}, "notes_on_the_results": {"doubts": ["It rests on only 2 of the three cells.", "In the relaxation up to 26% of a cell's atoms on sites moved by over 0.6 Å, so the lattice has partly rebuilt itself, and the name says only how it began.", "A cell changed its shape by 5%, which a film's surroundings might not allow.", "A relaxation stopped early, with forces of up to 0.11 eV/Å and pressures of up to 0.1 GPa."]}, "run_times": ["relaxations with the learned potential PET-MAD, and not DFT, 4 runs (192 atoms): 38 to 238 s each on 4 vCPUs (AMD EPYC, Intel Xeon).", "PBEsol relaxation, in VASP, 12 runs (192 atoms): 2,296 to 10,603 s each on 32 vCPUs (AMD EPYC, Intel Xeon).", "single point with optical matrix elements, in VASP, with no result as it passed its time limit, 5 runs: 36,004 s each on 32 vCPUs (AMD EPYC, Intel Xeon).", "r²SCAN single point with optical matrix elements, in VASP, 5 runs (192 atoms): 20,269 to 35,667 s each on 32 vCPUs (AMD EPYC, Intel Xeon).", "PBEsol single point with optical matrix elements, in VASP, 6 runs (192 atoms): 2,503 to 3,656 s each on 32 vCPUs (AMD EPYC).", "LDA single point with optical matrix elements, in VASP, 6 runs (192 atoms): 1,832 to 4,412 s each on 32 vCPUs (AMD EPYC, Intel Xeon)."]}